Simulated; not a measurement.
{"formula": "Sr2Ca3Sb4", "space_group": "P2_1/c", "property": "electric field gradients and quadrupole couplings", "method": {"name": "r²SCAN+rVV10", "program": "dft", "known_error": "In our tests on 74 crystals, 83 quadrupole couplings of various elements lay typically 10% from the measured ones, and within 25% four times in five, though small ones can be far off."}, "notes": ["The gradients are for atoms at rest. Vzz is the tensor's principal value of largest size. A coupling is the size of eQVzz/h, for the isotope's tabulated quadrupole moment Q (Stone, IAEA, INDC(NDS)-0833, 2021). A site's number counts its element's sites in the structure's order.", "Spin–orbit coupling is left out, which can move the gradients at and beside Sb. In our tests it moved some heavy elements' by next to nothing, and Bi's in Bi₂Se₃ by over half."], "caution": "Some of these results are doubtful; see the notes after them.", "structure": {"cell": {"a": 8.905, "b": 8.387, "c": 8.32, "beta": 112.99}, "sites": [["Sr", "4e", 0.3175, 0.186, 0.4519], ["Ca", "2a", 0, 0, 0], ["Ca", "4e", 0.277, 0.6522, 0.2826], ["Sb", "4e", 0.0053, 0.1234, 0.623], ["Sb", "4e", 0.4012, 0.5405, 0.6766]], "relaxed_in": "r²SCAN+rVV10", "starting_structure": "a guess, made by putting other elements into another crystal's structure, and relaxing or resizing it with learned potentials"}, "values": {"sites": {"Sr": {"Vzz_1e21_V_per_m2": 4.63, "asymmetry": 0.96, "isotope": "87Sr", "quadrupole_coupling_size_MHz": 34.1, "highest_NQR_line_MHz": 5.24}, "Ca1": {"Vzz_1e21_V_per_m2": -1.37, "asymmetry": 0.16, "isotope": "43Ca", "quadrupole_coupling_size_MHz": 1.35, "highest_NQR_line_MHz": 0.289}, "Ca2": {"Vzz_1e21_V_per_m2": -2.05, "asymmetry": 0.34, "isotope": "43Ca", "quadrupole_coupling_size_MHz": 2.03, "highest_NQR_line_MHz": 0.429}, "Sb1": {"Vzz_1e21_V_per_m2": 45.7, "asymmetry": 0.15, "Vzz_axis": "towards a neighbouring Sb", "isotope": "121Sb", "quadrupole_coupling_size_MHz": 600, "highest_NQR_line_MHz": 179}, "Sb2": {"Vzz_1e21_V_per_m2": 6.08, "asymmetry": 0.64, "Vzz_axis": "at 83° to its shortest bond (to Ca)", "isotope": "121Sb", "quadrupole_coupling_size_MHz": 79.8, "highest_NQR_line_MHz": 22.4}}}, "ground_state": {"method": "r²SCAN+rVV10", "program": "dft", "energy_above_hull_meV_per_atom": 0, "magnetic_order": "none"}, "notes_on_the_results": {"notes": ["By Löwdin's projections, Sb1's p orbital along the axis of Vzz holds 0.95 electrons, and the two across it 1.47 each on average; Sb2's p orbital along the axis of Vzz holds 1.37 electrons, and the two across it 1.39 each on average. These counts move charge from anions to cations, so they compare only between sites with like neighbours, and to about 0.03 electron. In our tests such counts followed large changes of a gradient, but not always those of about 10%.", "Where the asymmetry is near 1, Vzz's sign and axis say little.", "The remaining notes are on the crystal's structure and ground state.", "In r²SCAN+rVV10, a gap as narrow as this crystal's is often half the real one, or less."]}, "run_times": {"this_property": ["r²SCAN+rVV10 single point with electric field gradients (18 atoms, 72 k-points): 22 s on 16 vCPUs (AMD EPYC).", "r²SCAN+rVV10 single point (18 atoms, 72 k-points): 21 s on 16 vCPUs (AMD EPYC).", "Together these used 11 vCPU-minutes."]}}